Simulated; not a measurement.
{"formula": "Ca4SnSb", "space_group": "P4/mmm", "property": "orbital make-up of the electronic states", "method": {"name": "r²SCAN, with Löwdin's projections of the states", "program": "our DFT code", "known_error": "In our tests on 61 crystals, our DFT code and VASP agreed within 0.05 eV on a centre and 1 point on a share nine times in ten, but another choice of orbitals often changes a share by 10 to 60% of itself, and typically moves a centre by 0.1 eV, or by 0.3 for an early metal's d and 0.7 for a metal's p."}, "notes": ["Our DFT code projects the states on free atoms' orbitals, made orthogonal by Löwdin's method, and our own script averages over energy, so counts and shares are approximate.", "A shell's centre is the mean energy of the middle 80% of its filled states, over all its element's atoms, and its marks are the means around their 10% and 90% points. Its count includes its share of the bonds, so a formally empty shell has one too.", "Energies are from the Fermi level, and states are counted down to −17 eV. A shell may have gaps between its marks, so its centre is a mean and needn't be a level. Weight in a distant band can pull a mark far out, and the centre too.", "Densities of states are of both spins, and are converged to about 5%, except beside narrow peaks and in dips. Those at the Fermi level are averaged over about 0.1 eV, so beside a steep edge they take in its tail.", "The rest of the states lies in shells that aren't named, such as most elements' outer s, or in no orbital, as between the atoms. Most metals' empty p shells aren't projected on, so their neighbours' counts and shares take in part of that weight.", "The empty d shell of Ca is projected on for the shares, and not for the counts.", "The d shell of Ca is wide enough to take in part of the neighbours' states, so its weight at the Fermi level can be too high.", "These states are calculated without spin–orbit coupling, which would split Sb 5p and Sn 5p."], "structure": {"cell": {"a": 5.282, "c": 7.441}, "sites": [["Ca", "4i", 0, 0.5, 0.2454], ["Sn", "1a", 0, 0, 0], ["Sb", "1d", 0.5, 0.5, 0.5]], "relaxed_in": "r²SCAN", "starting_structure": "a calculated one from the Alexandria database"}, "values": {"filled_shells": {"Sn 5s": {"electrons_per_atom": 1.7, "centre_eV": -7.53, "lower_mark_eV": -7.7, "upper_mark_eV": -6.6}, "Sn 5p": {"electrons_per_atom": 4.6, "centre_eV": -1.93, "lower_mark_eV": -2.9, "upper_mark_eV": -1.5}, "Sb 5s": {"electrons_per_atom": 1.8, "centre_eV": -9.94, "lower_mark_eV": -10.0, "upper_mark_eV": -9.3}, "Sb 5p": {"electrons_per_atom": 5.0, "centre_eV": -3.1, "lower_mark_eV": -3.7, "upper_mark_eV": -2.1}}, "states_at_the_fermi_level_per_eV_per_atom": 0.5, "mean_states_per_eV_per_atom_in_ranges_from_the_fermi_level": {"−1.5 to 0 eV": 0.16, "−0.3 to 0 eV": 0.41, "0 to 0.3 eV": 0.52, "0 to 1.5 eV": 0.91}, "shares_at_the_fermi_level_percent": {"Ca 3d": 81, "Sn 5p": 2, "Sb 5p": 1, "the rest": 16}, "states_at_the_fermi_level_per_eV_per_atom_of_its_element": {"Ca 3d": 0.61, "Sn 5s": 0.009, "Sn 5p": 0.051, "Sb 5s": 0.006, "Sb 5p": 0.023}}, "ground_state": {"method": "r²SCAN", "program": "our DFT code", "energy_above_hull_meV_per_atom": 43, "magnetic_order": "none"}, "notes_on_the_results": {"notes": ["Within 1.5 eV of the Fermi level the density of states, per eV and atom and averaged over about 0.1 eV, is highest (1.91) at +1.45 eV. Unaveraged, it is under 0.002, as in a gap or a very light band, from about −1.38 to −0.68 eV."]}, "run_times": {"this_property": ["Our DFT code, r²SCAN single point with density of states, 2 runs (6 atoms, 245 k-points, 1,521-point k-mesh for the density of states): 38 to 39 s each on 4 vCPUs (AMD EPYC).", "Of these, the runs added for the analysis of the shells (methods run: r²SCAN) used 2.6 vCPU-minutes.", "Of these, the runs added for the analysis of the Fermi level (methods run: r²SCAN) used 2.5 vCPU-minutes.", "A calculation may also rest on runs that weren't added for it."]}}